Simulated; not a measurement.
{"series": "Ru(cyclo[C(CHCH3)CHCHCHCH])* → Ru* + cyclo[C(CHCH3)CHCHCHCH]*, on the clean faces of conductors", "what_changes": "the face", "about": "These values are gathered from the members' own records, and the series may have further members that aren't given here. A pair of members is compared in the methods that have both. The methods disagree on it if two put it in opposite orders, each by more than any stated margin, and it's otherwise too close to tell if one is within that margin. Signs are counted likewise. A percentage is null where the mean size is within the margin. Agreement between methods doesn't show that they're right.", "quantities": [{"quantity": "the reaction's energy, in eV", "methods_and_checks": ["Plane-wave PAW DFT. rev-vdW-DF2 made the structures and vibrations, from starts that learned potentials proposed, and r²SCAN+rVV10, optB88-vdW and RPBE are single points on those structures. optB88-vdW is close kin to rev-vdW-DF2, so their agreement shows little, and RPBE has no dispersion, so it binds large fragments too weakly. A star marks what is adsorbed. Each fragment is alone in its cell on a clean face, where a film that grows is crowded and rough. Energies are electronic, with no zero-point energy unless they say so. Against 9 binding energies of H, O and small molecules on Ru, Rh and Ir, derived from measurements, the mean absolute error was 0.33 eV (29% of the mean size) in rev-vdW-DF2, 0.49 (43%) in r²SCAN+rVV10, 0.33 (29%) in optB88-vdW and 0.29 (25%) in RPBE. In rev-vdW-DF2, all of them were too strong. RPBE's error is mostly that of NH₃ and two alkanes, which it binds too weakly or not at all. In rev-vdW-DF2, 7 differences between them of over 0.2 eV (0.61 on average) were 25% off, and 100% had the right sign. So rev-vdW-DF2 missed our pass mark (0.2 eV and 25%, with differences under 50% off and 85% right in sign). Trends between faces are barely tested. No measured case had a halogen, a precursor or a large ligand, or was on Mo or a compound. In all 26 whole reactions that were checked against tabulated enthalpies (of metal halides, carbonyls and RuO₄), all four methods put the way from the gaseous precursor to the film too far uphill, by a mean 1.6 to 1.9 eV a molecule (47% to 57% of the mean size). Their spread doesn't show this error, and how it's shared among the steps is unknown."], "members": [{"member": "CsCl-type RuSi(110)", "rev-vdW-DF2": 1.42, "r²SCAN+rVV10": 1.38, "optB88-vdW": 1.38, "RPBE": 1.5}, {"member": "Ru(0001)", "note": "Ru(cyclo[C(CHCH3)CHCHCHCH])* has a ring that lies on the slab, and holds its Ru by only one carbon, so it's well on the way to splitting.", "rev-vdW-DF2": -0.47, "r²SCAN+rVV10": -0.49, "optB88-vdW": -0.51, "RPBE": -0.56}, {"member": "Ru(10-11)", "note": "Ru(cyclo[C(CHCH3)CHCHCHCH])* has a ring that lies on the slab, and holds its Ru by only one carbon, so it's well on the way to splitting.", "rev-vdW-DF2": -0.27, "r²SCAN+rVV10": -0.29, "optB88-vdW": -0.2, "RPBE": -0.06}, {"member": "RuAl(100)", "rev-vdW-DF2": 0.58, "r²SCAN+rVV10": 0.78, "optB88-vdW": 0.46, "RPBE": 0.53}], "agreement": {"margin": 0.05, "all methods but RPBE": {"on_each_member's_sign": {"agree": 4, "disagree": 0}, "on_each_pair's_order": {"agree": 6, "disagree": 0}}, "all methods": {"on_each_member's_sign": {"agree": 4, "disagree": 0}, "on_each_pair's_order": {"agree": 6, "disagree": 0}}, "r²SCAN+rVV10 against rev-vdW-DF2": {"on_each_member's_sign": {"agree": 4, "disagree": 0}, "on_each_pair's_order": {"agree": 6, "disagree": 0}, "mean_difference": 0.03, "mean_absolute_difference_as_percent_of_the_mean_size": 10.2, "mean_absolute_difference_in_changes_between_members_as_percent_of_their_mean_size": 11.0}, "optB88-vdW against rev-vdW-DF2": {"on_each_member's_sign": {"agree": 4, "disagree": 0}, "on_each_pair's_order": {"agree": 6, "disagree": 0}, "mean_difference": -0.0325, "mean_absolute_difference_as_percent_of_the_mean_size": 9.9, "mean_absolute_difference_in_changes_between_members_as_percent_of_their_mean_size": 8.7}, "RPBE against rev-vdW-DF2": {"on_each_member's_sign": {"agree": 4, "disagree": 0}, "on_each_pair's_order": {"agree": 6, "disagree": 0}, "mean_difference": 0.0375, "mean_absolute_difference_as_percent_of_the_mean_size": 15.7, "mean_absolute_difference_in_changes_between_members_as_percent_of_their_mean_size": 15.8}}}, {"quantity": "the barrier, as the rise from the reactants to the highest of them, the top and the products, in eV", "methods_and_checks": ["Plane-wave PAW DFT. rev-vdW-DF2 made the structures and vibrations, from starts that learned potentials proposed, and r²SCAN+rVV10, optB88-vdW and RPBE are single points on those structures. optB88-vdW is close kin to rev-vdW-DF2, so their agreement shows little, and RPBE has no dispersion, so it binds large fragments too weakly. A star marks what is adsorbed. Each fragment is alone in its cell on a clean face, where a film that grows is crowded and rough. Energies are electronic, with no zero-point energy unless they say so. Against 15 barriers of small molecules on Ru, Rh, Ir and NiAl, derived from measurements (three are those of functionals that match molecular beams, one of them RPBE), the mean absolute error was 0.41 eV (46% of the mean size) in rev-vdW-DF2, 0.50 (55%) in r²SCAN+rVV10, 0.35 (39%) in optB88-vdW and 0.16 (18%) in RPBE. On average rev-vdW-DF2 put the 7 from the gas 0.56 eV (77%) too low, the 5 splittings on the surface 0.29 eV (31%) too low and the 3 recombinations 0.28 eV (22%) too high. In rev-vdW-DF2, 29 differences between them of over 0.2 eV (0.87 on average) were 58% off, and 86% had the right sign. So rev-vdW-DF2 missed our pass mark (0.2 eV and 25%, with differences under 50% off and 85% right in sign). RPBE met it. Trends between faces are barely tested. No measured case had a halogen, a precursor or a large ligand, or was on Mo or a silicide. In all 26 whole reactions that were checked against tabulated enthalpies (of metal halides, carbonyls and RuO₄), all four methods put the way from the gaseous precursor to the film too far uphill, by a mean 1.6 to 1.9 eV a molecule (47% to 57% of the mean size). Their spread doesn't show this error, and how it's shared among the steps is unknown."], "members": [{"member": "CsCl-type RuSi(110)", "rev-vdW-DF2": 2.03, "r²SCAN+rVV10": 2.04, "optB88-vdW": 1.94, "RPBE": 2.21}, {"member": "Ru(0001)", "note": "Ru(cyclo[C(CHCH3)CHCHCHCH])* has a ring that lies on the slab, and holds its Ru by only one carbon, so it's well on the way to splitting. ", "rev-vdW-DF2": 0.45, "r²SCAN+rVV10": 0.44, "optB88-vdW": 0.43, "RPBE": 0.45}, {"member": "Ru(10-11)", "note": "Ru(cyclo[C(CHCH3)CHCHCHCH])* has a ring that lies on the slab, and holds its Ru by only one carbon, so it's well on the way to splitting.", "rev-vdW-DF2": 0.27, "r²SCAN+rVV10": 0.26, "optB88-vdW": 0.34, "RPBE": 0.49}, {"member": "RuAl(100)", "note": "The saddle's mode hardly changes the reacting Ru–C distance, so it's mainly another motion, such as a turn, a slide or an approach to the slab.", "rev-vdW-DF2": 1.15, "r²SCAN+rVV10": 1.31, "optB88-vdW": 1.05, "RPBE": 1.2}], "agreement": {"margin": 0.05, "all methods but RPBE": {"on_each_member's_sign": {"agree": 4, "disagree": 0}, "on_each_pair's_order": {"agree": 6, "disagree": 0}}, "all methods": {"on_each_member's_sign": {"agree": 4, "disagree": 0}, "on_each_pair's_order": {"agree": 5, "disagree": 0, "too_close_to_tell": 1}}, "r²SCAN+rVV10 against rev-vdW-DF2": {"on_each_member's_sign": {"agree": 4, "disagree": 0}, "on_each_pair's_order": {"agree": 6, "disagree": 0}, "mean_difference": 0.0375, "mean_absolute_difference_as_percent_of_the_mean_size": 4.9, "mean_absolute_difference_in_changes_between_members_as_percent_of_their_mean_size": 8.9}, "optB88-vdW against rev-vdW-DF2": {"on_each_member's_sign": {"agree": 4, "disagree": 0}, "on_each_pair's_order": {"agree": 6, "disagree": 0}, "mean_difference": -0.035, "mean_absolute_difference_as_percent_of_the_mean_size": 7.2, "mean_absolute_difference_in_changes_between_members_as_percent_of_their_mean_size": 9.7}, "RPBE against rev-vdW-DF2": {"on_each_member's_sign": {"agree": 4, "disagree": 0}, "on_each_pair's_order": {"agree": 5, "disagree": 0, "too_close_to_tell": 1}, "mean_difference": 0.113, "mean_absolute_difference_as_percent_of_the_mean_size": 11.5, "mean_absolute_difference_in_changes_between_members_as_percent_of_their_mean_size": 13.2}}}]}